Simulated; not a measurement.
{"formula": "NbFeIr", "space_group": "Imma", "property": "magnetic moments under pressure", "method": {"name": "r²SCAN, from cells of slightly less and more volume with the shape and atoms relaxed, at 0 K", "program": "dft", "known_error": "In our tests of r²SCAN on three strongly magnetic metals, the net moment's fall with pressure was within 12% of the measured one in two of them, but three times too small in YFe₂, and in 29 crystals whose d ln m/d ln V was 1 or more, another meta-GGA found no magnetic order in half, and typically differed by a factor of two in the rest."}, "notes": ["The values leave out spin–orbit coupling.", "The remaining notes are on the crystal's structure and ground state.", "r²SCAN puts the magnetic metals Cr, Fe and Co too low in energy beside many of their compounds, so one that has been made can seem unstable, most of all where that element is among its competing phases.", "r²SCAN can give a metal moments that are too large, or that the real one lacks, and can choose the wrong order."], "structure": {"cell": {"a": 4.823, "b": 5.289, "c": 6.964}, "sites": [["Nb", "4e", 0, 0.25, 0.6193], ["Fe", "4c", 0.25, 0.25, 0.25], ["Ir", "4a", 0, 0, 0]], "relaxed_in": "r²SCAN", "starting_structure": "a calculated one from the Alexandria database"}, "values": {"log_moment_slope_with_log_volume": 1.47, "hydrostatic_bulk_modulus_GPa": 237}, "ground_state": {"method": "r²SCAN", "program": "dft", "energy_above_hull_meV_per_atom": 63, "magnetic_order": "ferromagnetic"}, "notes_on_the_results": {"notes": ["With 2% less and more volume (steps of 0.02 in ln V), and the shape and atoms relaxed, in the same magnetic order, the pressure changes by +4.95 and −4.53 GPa, which is a bulk modulus of 237 GPa. Each 1% of volume changes a by 0.35%, b by 0.32% and c by 0.32%.", "The integral of the spin density's size, which is 1.17 μB per atom, changes by −2.93% when squeezed and by +2.94% when stretched, so d ln m/d ln V is 1.47. The net moment changes by −0.028 and +0.021 μB per formula unit."]}, "run_times": {"this_property": ["r²SCAN relaxation in a fixed cell, 6 runs (6 atoms, 10×10×10 k-mesh, spin-polarised): from 12 s to 29 s (both of those: 1 step) on 16 vCPUs, summing to 2.1 min."]}}